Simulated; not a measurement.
{"formula": "KPbMoF6", "space_group": "P-31c", "property": "band gap", "method": {"name": "HSE06, without phonons or spin–orbit coupling", "program": "dft", "known_error": "In our one test on a magnet of a 4d or 5d metal HSE06's gap was about 2 eV wider than the measured one, and in 44 magnetic insulators of 3d metals it missed by 0.7 eV on average."}, "notes": ["The least direct gap is taken within one spin.", "Spin–orbit coupling, which is left out, may narrow this gap.", "In our tests on 186 insulators with lead, it took 0.3 eV off the gap in the median, and up to 1.4.", "HSE06's band edges were sought on its k-mesh, at points where the ground state's bands lie at or near their edges, and where its own levels pointed to a narrower gap. So a place that symmetry doesn't fix is usually taken from those bands, and is only rough.", "Excitations within a partly filled d shell can absorb light far below this gap.", "An atomic sphere holds only a third to three quarters of a 4d or 5d ion's spin.", "Coordinates of k are in the reciprocal axes of the conventional cell.", "The remaining notes are on the crystal's structure and ground state.", "The gap in r²SCAN+U may be too narrow, but a U on Mo or W can also open a gap in a crystal that is really a metal.", "r²SCAN+U can choose the wrong magnetic order, or give one to a crystal that really has none."], "caution": "The crystal's structure or ground state is in some doubt; see the notes after the results.", "structure": {"cell": {"a": 6.24, "c": 9.659}, "sites": [["K", "2b", 0, 0, 0], ["Pb", "2c", "1/3", "2/3", 0.25], ["Mo", "2d", "2/3", "1/3", 0.25], ["F", "12i", 0.0467, 0.3874, 0.6376]], "relaxed_in": "r²SCAN+U (U = 2.7 eV on Mo)", "starting_structure": "a calculated one from the Alexandria database"}, "values": {"band_gap_eV": 3.6, "gap_type": "indirect", "valence_top_at": "near k = (0.29, 0.24, 0.33)", "conduction_bottom_at": "Γ", "least_direct_gap_eV": 3.66, "least_direct_gap_at": "Γ", "band_gap_with_spin_orbit_eV": null, "sizes_of_the_largest_moments_within_atomic_spheres_μB": {"Mo": 1.76}}, "ground_state": {"method": "r²SCAN+U", "program": "dft", "energy_above_hull_meV_per_atom": 41, "band_gap_eV": 3.54, "band_gap_with_spin_orbit_eV": 3.06, "magnetic_order": "ferromagnetic", "kind_of_order_is_decided_in_this_method": false}, "notes_on_the_results": {"notes": ["Both edges belong to the majority spin.", "HSE06 with spin–orbit coupling isn't set up here for magnets. The change that the coupling makes in r²SCAN+U would leave a gap of 3.13 eV, but what it does to this partly filled shell there needn't hold in HSE06.", "The remaining notes are on the crystal's structure and ground state.", "The magnetic order is undecided, since the lowest states are too close to rank with confidence."]}, "run_times": {"this_property": ["HSE06 single point with band energies (18 atoms, 18 k-points, bands at 3 k-points, spin-polarised): 89 s on 16 vCPUs (Intel Xeon).", "PBEsol+U single point (18 atoms, 12 k-points, spin-polarised): 10 s on 4 vCPUs (Intel Xeon).", "HSE06 single point (18 atoms, 18 k-points, spin-polarised): 26 s on 16 vCPUs (Intel Xeon).", "Together these used 31 vCPU-minutes."]}}